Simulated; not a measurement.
{"material": "amorphous SiO₂/largely crystalline HfO₂ with an oxide layer of 75% Ge and 25% Th", "family": "dipole layers between amorphous silica and largely crystalline hafnia", "design": {"dopant": "Ge", "codopant": "Th", "share": 25}, "added_cations_1e14_per_cm2": {"Ge": 5.44, "Th": 1.81}, "method": "Learned potentials made this structure. NEP89 quenched the two films, and PET-MAD relaxed them, and then, with every mass set to 25 u, melted the middle of the stack at 5000 K, held it at 3200 K for 4.5 ps, cooled it to 1400 K in 9 ps and then to 100 K, and relaxed it. r²SCAN at 500 eV (PAW, Γ point, dipole correction) then relaxed it for up to 12 steps, towards 0.12 eV/Å. Atoms tagged 0 stayed where the potentials put them, and those tagged 2 moved as one body. The undoped stacks' and crystalline oxides' values were calculated beforehand in the DFT code, with the same PAW files. A threshold shift is the vacuum step of a blank, which is the same stack with a layer of HfO₂, less this stack's.", "check_against_measurements": "This method missed its check: for six elements, differences between mean shifts were 0.32 V off, where 0.25 was allowed and predicting no change gives 0.44. That supports a large change's direction, and not its size. The other quantities are unchecked. No measured shift was compared for Ge. No measured shift was compared for Th.", "limits": "There is no silicon channel, gate metal or fixed charge, and the layer was put at the interface by hand. The potentials have no explicit long-range electrostatics. PET-MAD's energies favour large dipoles more than r²SCAN's do, so it probably exaggerates differences between layers. The slab's free faces can set its gap. The melt's height is fixed by an assumed volume for each oxide, which the added thickness mostly repeats.", "note": "This is one small glass. Its step scatters from glass to glass by 0.6 to 1.2 V, depending on the layer, so only the mean of many is a prediction. A state's shares are as the DFT code divides it among the atoms, and another division would give other shares.", "zero_of_the_shifts": "The blank only adds HfO₂ to HfO₂, which should shift nothing, yet its vacuum step lies 0.26 ± 0.05 V from that of the stack with no layer, for an unknown cause. So the zero of these shifts is unsure by about that much, and those from the blank were mostly more negative than the measured ones. This layer's mean shift is negative from the blank and positive from the stack with no layer, so the calculation doesn't show which way it moves a threshold.", "threshold_shift_of_all_cells_V": {"mean": -0.106, "standard_error": 0.07, "cells": 124, "mean_from_the_stack_with_no_layer": 0.166}, "r2SCAN": {"vacuum_step_hafnia_less_silica_eV": -2.071, "slab_gap_eV": 3.88, "highest_filled_state_shares": {"O": 0.96, "Si": 0.01, "Hf": 0.01, "Ge": 0.02, "Th": 0.0}, "lowest_empty_state_shares": {"O": 0.55, "Si": 0.01, "Hf": 0.18, "Ge": 0.24, "Th": 0.01}, "threshold_shift_V": 0.648, "largest_force_left_eV_per_angstrom": 0.119, "dopants": {"Ge": {"effective_coordination_number": 3.97, "oxygen_bond_angstrom": 1.762, "share_of_its_oxygens_on_Si": 0.3, "share_of_its_oxygens_on_Hf": 0.45}, "Th": {"effective_coordination_number": 5.77, "oxygen_bond_angstrom": 2.358, "share_of_its_oxygens_on_Si": 0.09, "share_of_its_oxygens_on_Hf": 0.82}}, "Si_O_Si_bridges": 44, "oxygens_on_one_Si": 8, "O_O_bonds": 0}, "structure_from_the_learned_potentials": {"cell_angstrom": [10.5, 10.5, 29.0], "elements": "O O Si O O O O O O Si Si O Si Si Si O O O Si O O O Si O O O Si Si O O Si O O O Si O Si O O Si O O O O O Si O Si O Si Si O O Si Si Si O O O O O Si O O O O Si Si O O O O Hf Hf O Hf O O Hf O Hf O O Hf Hf O Hf O Hf O O O O O O Hf O O O O O Hf O Hf O O Hf Hf O O Hf O O O O O O O O O Hf O O O O Hf O O Hf Hf Hf O O Hf O Hf Hf O O O O O Hf O O O O O O O Ge Ge O Ge O O O O O O O Ge O Th Ge O Th Ge", "tags": "100001000111110101000100000111101001000111011101100111001001000100101010111212121111222121222211111122111121212122212122121122121111222222221122111111111111111111111111", "positions_angstrom": [[1.426, 4.744, 12.372], [2.27, 1.735, 8.214], [4.449, 5.534, 6.016], [8.019, 7.15, 5.024], [8.524, 3.012, 6.248], [2.655, 5.388, 10.133], [5.318, 6.712, 5.275], [0.569, 9.319, 8.464], [6.514, 10.289, 7.514], [2.876, 9.439, 10.179], [10.477, 5.312, 11.822], [5.87, 8.61, 9.566], [1.714, 1.693, 9.81], [2.48, 1.01, 14.18], [6.81, 8.898, 8.331], [1.338, 3.051, 18.045], [5.598, 1.404, 5.651], [8.333, 9.048, 8.948], [6.651, 0.181, 5.916], [6.735, 7.722, 7.222], [9.37, 0.597, 7.667], [3.745, 1.582, 13.286], [8.494, 4.187, 7.361], [1.124, 5.967, 8.139], [9.398, 8.479, 6.715], [2.342, 7.92, 6.993], [1.857, 1.486, 6.626], [9.443, 3.038, 9.924], [4.113, 9.25, 11.227], [1.802, 2.355, 14.804], [6.503, 3.402, 11.028], [7.057, 4.287, 8.061], [9.529, 5.805, 12.991], [2.818, 5.676, 5.922], [5.484, 4.293, 8.406], [2.451, 2.864, 10.69], [4.62, 2.615, 6.149], [8.17, 0.663, 5.479], [8.886, 5.684, 6.945], [5.473, 8.343, 11.103], [1.278, 0.123, 13.484], [5.142, 6.762, 11.2], [1.88, 10.378, 6.394], [0.26, 6.414, 10.652], [0.084, 1.871, 9.967], [1.554, 6.484, 9.677], [4.791, 5.529, 7.612], [2.65, 4.33, 11.361], [5.975, 0.233, 13.57], [1.972, 9.331, 7.628], [1.638, 6.504, 6.673], [7.852, 2.801, 10.318], [6.173, 2.696, 14.16], [5.245, 5.608, 12.329], [9.27, 1.555, 6.344], [6.573, 7.714, 5.602], [2.19, 7.953, 10.01], [0.367, 1.914, 6.067], [4.869, 4.063, 5.416], [5.434, 4.084, 9.983], [4.868, 2.918, 7.75], [9.285, 6.987, 6.062], [3.149, 9.836, 8.62], [3.074, 6.426, 15.919], [9.59, 3.572, 8.389], [6.321, 9.27, 5.129], [5.372, 1.681, 13.187], [9.541, 9.507, 7.971], [2.047, 0.283, 10.591], [3.066, 2.214, 5.829], [9.812, 4.076, 11.066], [0.346, 6.641, 5.671], [4.938, 4.289, 19.938], [8.366, 4.21, 19.803], [9.997, 0.506, 20.248], [3.113, 0.751, 22.439], [8.411, 5.478, 18.272], [8.363, 9.843, 21.96], [4.739, 9.855, 19.79], [6.612, 7.438, 23.974], [8.456, 9.586, 19.891], [3.224, 10.401, 15.159], [10.152, 5.738, 20.275], [6.734, 1.602, 18.102], [10.113, 5.999, 22.45], [3.109, 4.625, 23.924], [8.366, 3.334, 23.547], [1.306, 5.66, 18.174], [4.864, 8.586, 23.544], [5.704, 7.146, 16.544], [1.364, 7.115, 22.158], [4.862, 1.87, 22.154], [4.864, 7.117, 22.156], [3.111, 9.875, 23.907], [3.713, 9.846, 17.85], [10.035, 7.013, 18.638], [7.563, 8.885, 15.006], [3.611, 2.007, 16.772], [8.399, 10.357, 17.87], [1.184, 8.21, 18.231], [10.112, 7.437, 23.973], [3.113, 5.998, 22.45], [5.232, 6.498, 13.707], [1.432, 4.5, 19.811], [1.271, 0.473, 18.366], [8.926, 10.273, 12.974], [6.612, 6.001, 22.447], [2.934, 1.665, 18.618], [10.117, 2.184, 23.967], [6.726, 0.125, 20.169], [8.363, 8.589, 23.545], [9.876, 10.429, 15.631], [8.368, 4.593, 21.967], [1.367, 1.869, 22.148], [1.359, 9.841, 21.96], [7.61, 5.156, 15.185], [6.615, 9.881, 23.916], [3.084, 8.53, 20.078], [4.868, 9.842, 21.961], [10.118, 4.627, 23.925], [1.371, 9.531, 19.823], [3.113, 2.181, 23.974], [6.635, 5.665, 20.282], [4.739, 4.524, 15.479], [4.859, 4.591, 21.968], [4.862, 3.334, 23.549], [6.588, 3.14, 19.771], [6.614, 4.628, 23.918], [9.317, 6.349, 14.857], [6.61, 6.63, 18.342], [10.285, 1.822, 18.711], [3.084, 5.752, 20.294], [8.362, 7.118, 22.156], [10.115, 0.75, 22.44], [6.613, 2.187, 23.97], [1.363, 8.585, 23.545], [6.613, 0.752, 22.442], [3.116, 7.435, 23.976], [10.112, 9.879, 23.915], [8.364, 1.869, 22.154], [0.222, 5.194, 15.551], [3.156, 3.262, 19.834], [1.366, 3.334, 23.546], [1.363, 4.59, 21.965], [6.691, 8.648, 12.136], [3.973, 4.582, 12.274], [2.982, 0.499, 20.355], [10.26, 3.227, 20.11], [10.284, 8.076, 14.205], [10.172, 8.441, 20.157], [6.422, 3.891, 15.392], [8.685, 9.358, 16.349], [8.548, 2.579, 18.344], [4.279, 0.342, 16.472], [6.003, 0.38, 16.606], [4.894, 5.391, 18.313], [4.924, 1.307, 18.961], [5.443, 8.099, 19.098], [6.501, 3.111, 16.919], [5.772, 2.116, 11.681], [6.575, 4.656, 12.105], [10.32, 9.793, 14.004], [9.198, 7.692, 16.714], [2.061, 4.167, 15.986], [4.747, 6.288, 15.374], [8.076, 7.871, 19.037], [3.243, 7.21, 18.24], [7.329, 9.671, 13.414]]}, "structure_after_r2SCAN": {"cell_angstrom": [10.5, 10.5, 29.0], "elements": "O O Si O O O O O O Si Si O Si Si Si O O O Si O O O Si O O O Si Si O O Si O O O Si O Si O O Si O O O O O Si O Si O Si Si O O Si Si Si O O O O O Si O O O O Si Si O O O O Hf Hf O Hf O O Hf O Hf O O Hf Hf O Hf O Hf O O O O O O Hf O O O O O Hf O Hf O O Hf Hf O O Hf O O O O O O O O O Hf O O O O Hf O O Hf Hf Hf O O Hf O Hf Hf O O O O O Hf O O O O O O O Ge Ge O Ge O O O O O O O Ge O Th Ge O Th Ge", "tags": "100001000111110101000100000111101001000111011101100111001001000100101010111212121111222121222211111122111121212122212122121122121111222222221122111111111111111111111111", "positions_angstrom": [[1.405, 4.709, 12.385], [2.27, 1.735, 8.214], [4.449, 5.534, 6.016], [8.019, 7.15, 5.024], [8.524, 3.012, 6.248], [2.625, 5.34, 10.138], [5.318, 6.712, 5.275], [0.569, 9.319, 8.464], [6.514, 10.289, 7.514], [2.886, 9.394, 10.172], [10.457, 5.242, 11.796], [5.855, 8.565, 9.542], [1.705, 1.638, 9.798], [2.499, 0.723, 14.038], [6.81, 8.898, 8.331], [1.212, 2.749, 17.93], [5.598, 1.404, 5.651], [8.331, 9.056, 8.95], [6.651, 0.181, 5.916], [6.735, 7.722, 7.222], [9.37, 0.597, 7.667], [3.762, 1.32, 13.168], [8.494, 4.187, 7.361], [1.124, 5.967, 8.139], [9.398, 8.479, 6.715], [2.342, 7.92, 6.993], [1.857, 1.486, 6.626], [9.448, 2.959, 9.889], [4.111, 9.135, 11.224], [1.791, 2.058, 14.648], [6.496, 3.294, 10.997], [7.057, 4.287, 8.061], [9.414, 5.647, 12.922], [2.818, 5.676, 5.922], [5.484, 4.293, 8.406], [2.403, 2.812, 10.696], [4.62, 2.615, 6.149], [8.17, 0.663, 5.479], [8.886, 5.684, 6.945], [5.463, 8.214, 11.062], [1.308, -0.202, 13.376], [5.138, 6.627, 11.131], [1.88, 10.378, 6.394], [0.254, 6.384, 10.668], [0.071, 1.775, 9.914], [1.541, 6.455, 9.68], [4.791, 5.529, 7.612], [2.61, 4.272, 11.354], [6.006, 0.02, 13.446], [1.972, 9.331, 7.628], [1.638, 6.504, 6.673], [7.866, 2.731, 10.302], [6.18, 2.444, 14.085], [5.227, 5.484, 12.275], [9.27, 1.555, 6.344], [6.573, 7.714, 5.602], [2.178, 7.923, 9.983], [0.367, 1.914, 6.067], [4.869, 4.063, 5.416], [5.441, 4.034, 9.976], [4.868, 2.918, 7.75], [9.285, 6.987, 6.062], [3.149, 9.836, 8.62], [3.0, 6.123, 15.862], [9.59, 3.572, 8.389], [6.321, 9.27, 5.129], [5.385, 1.461, 13.077], [9.541, 9.507, 7.971], [2.065, 0.239, 10.594], [3.066, 2.214, 5.829], [9.886, 3.992, 11.0], [0.346, 6.641, 5.671], [4.804, 4.016, 19.857], [8.244, 3.914, 19.733], [9.882, 0.217, 20.181], [2.982, 0.432, 22.366], [8.3, 5.184, 18.213], [8.232, 9.523, 21.888], [4.62, 9.559, 19.715], [6.48, 7.118, 23.901], [8.339, 9.31, 19.813], [3.242, 10.124, 15.027], [10.024, 5.431, 20.208], [6.61, 1.348, 18.034], [9.981, 5.679, 22.378], [2.978, 4.305, 23.851], [8.235, 3.014, 23.474], [1.21, 5.382, 18.115], [4.733, 8.266, 23.472], [5.627, 6.877, 16.477], [1.233, 6.795, 22.085], [4.73, 1.55, 22.081], [4.732, 6.797, 22.083], [2.979, 9.555, 23.834], [3.599, 9.572, 17.758], [9.914, 6.734, 18.592], [7.549, 8.678, 14.951], [3.528, 1.715, 16.694], [8.382, 10.094, 17.796], [1.056, 7.933, 18.182], [9.98, 7.117, 23.9], [2.982, 5.678, 22.378], [5.179, 6.368, 13.657], [1.312, 4.199, 19.728], [1.151, 0.18, 18.305], [8.964, 10.018, 12.943], [6.481, 5.682, 22.375], [2.814, 1.36, 18.524], [9.985, 1.865, 23.894], [6.601, -0.177, 20.105], [8.232, 8.269, 23.472], [9.921, 10.143, 15.593], [8.237, 4.274, 21.895], [1.236, 1.549, 22.076], [1.227, 9.521, 21.887], [7.566, 4.899, 15.154], [6.484, 9.561, 23.844], [2.961, 8.242, 19.998], [4.737, 9.522, 21.888], [9.986, 4.307, 23.852], [1.242, 9.244, 19.76], [2.982, 1.862, 23.901], [6.505, 5.374, 20.207], [4.697, 4.275, 15.335], [4.727, 4.271, 21.895], [4.731, 3.014, 23.476], [6.443, 2.861, 19.695], [6.482, 4.308, 23.846], [9.263, 6.088, 14.814], [6.498, 6.354, 18.27], [10.157, 1.525, 18.621], [2.956, 5.448, 20.231], [8.23, 6.798, 22.083], [9.984, 0.43, 22.368], [6.482, 1.868, 23.897], [1.232, 8.265, 23.472], [6.482, 0.432, 22.369], [2.984, 7.115, 23.904], [9.981, 9.559, 23.843], [8.233, 1.549, 22.081], [0.148, 4.888, 15.439], [3.04, 2.97, 19.718], [1.234, 3.014, 23.474], [1.232, 4.27, 21.892], [6.713, 8.43, 12.079], [3.949, 4.467, 12.247], [2.855, 0.209, 20.275], [10.156, 2.921, 20.025], [10.305, 7.802, 14.198], [10.036, 8.148, 20.105], [6.372, 3.638, 15.318], [8.685, 9.098, 16.28], [8.416, 2.296, 18.312], [4.216, 0.056, 16.396], [5.935, 0.082, 16.569], [4.76, 5.124, 18.237], [4.806, 1.006, 18.887], [5.313, 7.814, 19.01], [6.384, 2.853, 16.85], [5.767, 1.975, 11.591], [6.552, 4.514, 12.116], [10.352, 9.509, 13.957], [9.125, 7.408, 16.663], [1.985, 3.85, 15.87], [4.673, 6.043, 15.292], [7.955, 7.6, 18.961], [3.11, 6.922, 18.17], [7.355, 9.446, 13.35]]}, "run_times": ["melt and quench of 2 cells with the learned potential PET-MAD, 64 runs (168 atoms): 2,076 to 5,942 s each on 4 vCPUs (AMD EPYC, Intel Xeon).", "r²SCAN relaxation, 127 runs (168 atoms): 163 to 1,431 s each on 16 vCPUs (AMD EPYC, Intel Xeon).", "HSE06 single point, 4 runs (168 atoms): 518 to 877 s each on 16 vCPUs (AMD EPYC, Intel Xeon)."]}